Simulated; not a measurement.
{"formula": "NiGe(BO3)2", "space_group": "R-3", "property": "band gap", "method": {"name": "HSE06, without phonons or spin–orbit coupling", "program": "dft", "known_error": "In our tests on 44 magnetic insulators of 3d metals, HSE06 missed the measured gap, mostly an edge of absorption, by 0.7 eV on average, and was usually too wide."}, "notes": ["The least direct gap is taken within one spin.", "HSE06's band edges were sought on its k-mesh, at points where the ground state's bands lie at or near their edges, and where its own levels pointed to a narrower gap. So a place that symmetry doesn't fix is usually taken from those bands, and is only rough.", "Excitations within a partly filled d shell can absorb light far below this gap.", "Coordinates of k are in the reciprocal axes of the conventional cell.", "The remaining notes are on the crystal's structure and ground state.", "r²SCAN+U can choose the wrong magnetic order, or give one to a crystal that really has none."], "caution": "The crystal's structure or ground state is in some doubt; see the notes after the results.", "structure": {"cell": {"a": 4.568, "c": 14.249}, "sites": [["Ni", "3a", 0, 0, 0], ["Ge", "3b", 0, 0, 0.5], ["B", "6c", 0, 0, 0.2433], ["O", "18f", 0.0209, 0.3111, 0.2447]], "relaxed_in": "r²SCAN+U (U = 2.4 eV on Ni)", "starting_structure": "a calculated one from the Open Quantum Materials Database"}, "values": {"band_gap_eV": 5.72, "gap_type": "between opposite spins", "valence_top_at": "zone-boundary point k = (0, 0.5, 1)", "conduction_bottom_at": "near k = (0.09, 0.24, 1.11)", "least_direct_gap_eV": 5.84, "least_direct_gap_at": "near k = (0.12, 0.25, 0.89)", "sizes_of_the_largest_moments_within_atomic_spheres_μB": {"Ni": 1.75}}, "ground_state": {"method": "r²SCAN+U", "program": "dft", "energy_above_hull_meV_per_atom": 0, "band_gap_eV": 4.42, "magnetic_order": "ferromagnetic", "kind_of_order_is_decided_in_this_method": false}, "notes_on_the_results": {"notes": ["The valence top is in the majority spin, and the conduction bottom in the other.", "The remaining notes are on the crystal's structure and ground state.", "The magnetic order is undecided, since the lowest states are too close to rank with confidence.", "The gap depends on the order: in r²SCAN+U and on the same k-points, another state, with opposed spins and no net moment, has a gap that is 0.15 eV wider."]}, "run_times": {"this_property": ["HSE06 single point with band energies (10 atoms, 4×4×4 k-mesh, bands at 3 k-points, spin-polarised): 18 s on 16 vCPUs (AMD EPYC)."]}}